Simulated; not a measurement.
{"formula": "NiTeS", "space_group": "Pmn2_1", "property": "effective masses", "method": {"name": "r²SCAN without spin–orbit coupling or phonons, as the bare bands' conductivity masses, averaged over each edge's carriers at 300 K", "program": "The DFT code and BoltzTraP2 26.3.1", "known_error": "We have no test on magnets, whose masses depend strongly on the functional."}, "notes": ["A carrier's mass is the harmonic mean over directions.", "The distance to the next band is the least at one k-point, among the states within 0.1 eV of the edge.", "The masses are averaged over magnetic domains.", "Spin–orbit coupling on its heavy atoms can change the masses markedly.", "The moments are held in their order, which a real crystal may have lost at 300 K. Another order, even of nearly the same energy, can halve or double a heavy mass.", "The remaining notes are on the crystal's structure and ground state.", "A non-collinear magnetic order, of which none was calculated, may be lower.", "r²SCAN's large moments can open a gap in a chalcogenide or pnictide of Fe, Co or Ni that is really a metal, as FeSe is, though a real gap may also be over twice as wide.", "r²SCAN can choose the wrong magnetic order, or give one to a crystal that really has none."], "caution": "Some of these results are doubtful; see the notes after them.", "structure": {"cell": {"a": 3.787, "b": 5.052, "c": 6.106}, "sites": [["Ni", "2a", 0, 0.2177, 0], ["Te", "2a", 0, 0.4459, 0.3837], ["S", "2a", 0, 0.0524, 0.6228]], "relaxed_in": "r²SCAN", "starting_structure": "a calculated one from the Alexandria database"}, "values": {"electron_mass_mₑ": 0.85, "electron_masses_by_direction_mₑ": {"along a": 0.56, "along b": 0.87, "along c": 1.8}, "electron_density_of_states_mass_mₑ": 2.6, "effective_density_of_conduction_states_at_300_K_per_cm3": 1.1e+20, "distance_to_the_next_conduction_band_of_its_spin_eV": 0.05, "hole_mass_mₑ": 0.6, "hole_masses_by_direction_mₑ": {"along b": 0.37, "along a": 0.77, "along c": 0.99}, "hole_density_of_states_mass_mₑ": 0.92, "effective_density_of_valence_states_at_300_K_per_cm3": 2.2e+19, "distance_to_the_next_valence_band_of_its_spin_eV": 0.07}, "ground_state": {"method": "r²SCAN", "program": "dft", "energy_above_hull_meV_per_atom": 112, "magnetic_order": "antiferromagnetic"}, "notes_on_the_results": {"notes": ["HSE06 puts a band edge in another valley, so the masses may differ from these.", "The gap of these bands, 0.13 eV, is well under HSE06's, 0.75, but HSE06 can overstate the gaps of such compounds, so either may be the nearer.", "The real crystal may be a metal, without these band edges.", "The magnetic cell is twice as large as the crystal's primitive cell. That folds the bands, so the next band can be the same one, brought from another wavevector.", "The remaining notes are on the crystal's structure and ground state.", "In its magnetic order, a distortion strains the crystal by up to 0.8% and shifts atoms by up to 0.06 Å, which is averaged out in the structure that is given."]}, "run_times": {"this_property": ["r²SCAN single point with band energies, 6 runs (12 atoms, 160 k-points, spin-polarised): from 28 s (bands at 2 k-points) to 80 s (bands at 320 k-points) on 16 vCPUs, summing to 5.3 min.", "BoltzTraP2, band interpolation and Boltzmann transport (12 atoms, 12 bands, 568 irreducible k-points): 9 s on 4 vCPUs (Intel Xeon).", "Together these used 85 vCPU-minutes."]}}